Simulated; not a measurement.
{"formula": "SrMg30MnO32", "space_group": "P4/mmm", "property": "refractive index and optical absorption", "method": {"name": "r²SCAN+U by independent particles, moved to HSE06's gap, without excitons, local fields, phonons or spin–orbit coupling", "program": "dft", "known_error": "We have no test on magnets, and in our tests on 54 other crystals with direct gaps over 1.2 eV, it missed the refractive index measured below the gap by 3% on average."}, "notes": ["In a magnet one shift for all transitions is crude, and those within an ion's own shell, which colour many such crystals, are missing.", "The onsets share the error of HSE06's gap. We have no test on such salts of divalent manganese, and in our tests on ten ionic halides without moments, to which it gave 4 to 6 eV, HSE06 was 1.1 to 2.6 eV narrower than the measured band gap.", "The remaining notes are on the crystal's structure and ground state.", "In our tests on oxides of divalent Mn or Ni, the gap in r²SCAN with a U was mostly too narrow, by up to 1.8 eV.", "r²SCAN+U can choose the wrong magnetic order, or give one to a crystal that really has none."], "caution": "The crystal's structure or ground state is in some doubt; see the notes after the results.", "values": {"refractive_index_at_long_wavelengths": 1.71, "electronic_permittivity": 2.94, "refractive_index_at_589_nm": 1.73, "birefringence_at_long_wavelengths": 0.001, "birefringence_at_589_nm": 0.001, "abbe_number": 60, "onset_of_direct_absorption_at_1_per_μm_eV": 6.16, "onset_above_band_gap_eV": 1.98, "onset_of_direct_absorption_at_10_per_μm_eV": 6.7, "direct_absorption_at_589_nm_per_μm": 0, "efficiency_of_an_ideal_solar_cell_0.5_μm_thick_by_direct_absorption_percent": 0.0}, "structure": {"cell": {"a": 8.512, "c": 8.513}, "sites": [["Sr", "1a", 0, 0, 0], ["Mg", "1b", 0, 0, 0.5], ["Mg", "1d", 0.5, 0.5, 0.5], ["Mg", "2e", 0, 0.5, 0.5], ["Mg", "2f", 0, 0.5, 0], ["Mg", "4j", 0.2541, 0.2541, 0], ["Mg", "4k", 0.2505, 0.2505, 0.5], ["Mg", "8s", 0.2551, 0, 0.2552], ["Mg", "8t", 0.2495, 0.5, 0.2516], ["Mn", "1c", 0.5, 0.5, 0], ["O", "2g", 0, 0, 0.2705], ["O", "2h", 0.5, 0.5, 0.2575], ["O", "4i", 0, 0.5, 0.2547], ["O", "4l", 0.2699, 0, 0], ["O", "4m", 0.2535, 0, 0.5], ["O", "4n", 0.2469, 0.5, 0], ["O", "4o", 0.2501, 0.5, 0.5], ["O", "8r", 0.25, 0.25, 0.2498]], "relaxed_in": "r²SCAN+U (U = 1.7 eV on Mn)", "starting_structure": "a calculated one from the Materials Project"}, "ground_state": {"method": "r²SCAN+U", "program": "dft", "energy_above_hull_meV_per_atom": 47, "magnetic_order": "ferromagnetic", "kind_of_order_is_decided_in_this_method": false}, "notes_on_the_results": {"notes": ["Every transition is moved up by 0.80 eV, which makes the least direct gap 4.25 eV, as in HSE06. The band gap in HSE06 is 4.18 eV, and without phonons nothing is absorbed between the two. The calculated cell is nearly 32 copies of a smaller one, whose bands it folds together, so the least direct gap here may be an indirect gap of that smaller cell.", "The transition across r²SCAN+U's least direct gap, at Γ in this cell's folded zone, is forbidden or nearly so: its Kane energy 2|p|²/m is under 0.01 eV. The first transition at that point whose mean Kane energy is 1 eV or more lies 1.92 eV higher.", "Direct absorption that is under 1 per μm, but can still matter in a thick piece, begins at the least direct gap of 4.25 eV.", "Up to 11 eV, the mean ε₂, smoothed by 0.1 eV, has a peak of 3.7 at 10.3 eV.", "The remaining notes are on the crystal's structure and ground state.", "The magnetic order is undecided, since the lowest states are too close to rank with confidence. The spins lie 8.5 Å or more apart and hardly couple, so they would be paramagnetic at all but the lowest temperatures.", "The gap depends on the order: in r²SCAN+U and on the same k-points, another state, with opposed spins and no net moment, has a gap that is 0.06 eV wider."]}, "run_times": {"this_property": ["HSE06 single point with band energies (64 atoms, 8 k-points, bands at 3 k-points, spin-polarised): 93 s on 32 vCPUs (Intel Xeon).", "r²SCAN+U single point with independent-particle optics (64 atoms, 54 k-points, 423 bands, k·p interpolation between the k-points, spin-polarised): 87 s on 16 vCPUs (AMD EPYC).", "r²SCAN+U single point with independent-particle optics (64 atoms, 54 k-points, 1 k-point for the optics, 99 empty bands, spin-polarised): 2.4 min on 16 vCPUs (Intel Xeon).", "Together these used 1.9 vCPU-hours."]}}